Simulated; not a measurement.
{"formula": "KTlCu2F6", "space_group": "I422", "property": "relaxed structure and formation energy", "method": {"name": "r²SCAN+U (U = 3 eV on Cu)", "program": "our DFT code", "known_error": "On oxides, oxysalts and halides of mono- and divalent Cu in our tests, each left out of the fit of its elements' energies, it missed measured formation enthalpies by 0.02 eV per atom on average. Its competing phases and elements may have used any of our builds. Put on one zero, their energies agreed within 0.13 meV per atom in nine of ten, but about one magnetic run in fifty ended in another state."}, "notes": ["A learned potential took the relaxation's first steps, and DFT finished it. No distortion of lower symmetry was looked for, except any that an order of spins or orbitals brings, so the crystal may be unstable against one.", "The values with spin–orbit coupling rest on a further run, with no atom moved and the spins started along c. All the others leave it out. In our tests on six compounds, our DFT code and VASP differed by 0.01 eV per atom on average in the coupling's effect on the formation energy.", "The hull is built from a list of measured and predicted phases of these elements, in the same method. Most of those were relaxed by a learned potential and then loosely by DFT, which in a few left the potential's cell as it was.", "The energies of the metals with a U, and of O₂, F₂ and Cl₂, each have a shift that is fitted to measured formation enthalpies.", "A label such as F1 counts that element's sites, in the structure's order.", "The formation energy is relative to bcc K, hcp Tl, Cu's fitted energy and F₂'s fitted energy.", "Our list of phases has no other structure of this formula, so none was compared.", "Its gap is called direct or indirect in the zone of the magnetic cell, which is twice as large as the crystal's primitive cell and folds its bands.", "In our tests on five chlorides and bromides, the gap in r²SCAN with a U was up to 1.5 eV too narrow. We have tested no fluoride, whose gap may be several eV too narrow.", "r²SCAN+U can choose the wrong magnetic order, or give one to a crystal that really has none.", "Where Cu is beyond divalent, the gap and the moments can be false: r²SCAN with a U gave both to LaCuO₃, whose films are paramagnetic metals (Wang et al., arXiv:2504.07369, 2025).", "With a U, an order of the d orbitals can distort a crystal far more than it really does."], "caution": "Some of these results are doubtful; see the notes after them.", "values": {"formation_energy_eV_per_atom": -2.175, "energy_above_hull_meV_per_atom": 2, "band_gap_eV": 2.09, "gap_is_direct": false, "least_direct_gap_eV": 2.22, "density_g_per_cm3": 5.81, "volume_Å3_per_atom": 13.84, "magnetic_order": "antiferromagnetic", "kind_of_order_is_decided_in_this_method": true, "net_moment_μB_per_formula_unit": 0.0, "formation_energy_with_spin_orbit_eV_per_atom": -2.155, "band_gap_with_spin_orbit_eV": 2.09, "dimensions_of_bonding": 3, "is_polar": false, "nearest_neighbours_Å": {"Cu–F": 1.89, "K–F": 2.88, "Tl–F": 2.88}, "neighbours": {"K": "12 F (8 at 2.88 and 4 at 2.96 Å) [KF₁₂ cuboctahedron]", "Tl": "12 F (8 at 2.88 and 4 at 2.96 Å) [TlF₁₂ cuboctahedron]", "Cu": "6 F (2 at 1.89, 2 at 1.97 and 2 at 2.31 Å) [CuF₆ octahedron, uneven bonds]", "F1": "2 Cu at 1.97 Å (180° apart), 2 K at 2.96 Å and 2 Tl at 2.96 Å", "F2": "2 Cu at 1.89 and 2.31 Å (180° apart), 2 K at 2.88 Å and 2 Tl at 2.88 Å"}, "shortest_distances_of_other_pairs_Å": {"K–Cu": 3.56, "Tl–Cu": 3.56, "K–Tl": 3.94, "Cu–Cu": 3.94}, "lowest_mixture_of_other_formulas": [{"formula": "KCuF3", "space_group": "I4/mcm", "share_of_atoms": 0.5, "formation_energy_eV_per_atom": -2.417, "structure_is_from": "the Materials Project"}, {"formula": "TlCuF3", "space_group": "I4/mcm", "share_of_atoms": 0.5, "formation_energy_eV_per_atom": -1.937, "structure_is_from": "our own calculations"}], "energy_above_that_mixture_meV_per_atom": 2}, "structure": {"cell": {"a": 5.928, "c": 7.879}, "sites": [["K", "2a", 0, 0, 0], ["Tl", "2b", 0, 0, 0.5], ["Cu", "4d", 0, 0.5, 0.25], ["F", "4c", 0, 0.5, 0], ["F", "8j", 0.275, 0.775, 0.25]], "relaxed_in": "r²SCAN+U (U = 3 eV on Cu)", "before_relaxation": {"source": "a calculated one, made by putting other elements into a structure from the Materials Project or the Crystallography Open Database and relaxing it with the learned potential PET-OMat", "space_group": "Fm-3m", "cell": {"a": 8.237}, "sites": [["K", "4a", 0, 0, 0], ["Tl", "4b", 0.5, 0.5, 0.5], ["Cu", "8c", 0.25, 0.25, 0.25], ["F", "24d", 0, 0.25, 0.25]]}}, "notes_on_the_results": {"notes": ["The crystal's relaxation began in space group Fm-3m with 10 atoms in the primitive cell, and didn't keep that symmetry.", "Through its 12 F, Tl shares faces with 8 Cu, and corners with 12 Tl. Through its 6 F, Cu shares faces with 4 Tl, and corners with 6 Cu (Cu–F–Cu 180°). That count leaves out K.", "Occupations of the d shells' natural orbitals, out of 1 for each spin, with U = 3 eV on Cu: Cu, majority 1.00 × 3, 0.99 × 2 and minority 1.00 × 3, 0.98, 0.23.", "The electrons with a U may settle in several states, and this is the lowest that a search found in this cell. The orbitals with a U have less symmetry than the starting structure, and the atoms were free to follow."]}, "run_times": {"relaxation_and_ground_state": ["The learned potential PET-MAD, first guess at the structure, which DFT may not use (10 atoms): 9 s on 4 vCPUs (Intel Xeon).", "Our DFT code, r²SCAN+U single point (10 atoms, 4×4×4 k-mesh, spin-polarised): 6 s on 4 vCPUs (AMD EPYC).", "Our DFT code, r²SCAN+U search for the lowest filling of the orbitals, 3 runs (spin-polarised, light settings): from 9 s (10 atoms, 16 k-points) to 36 s (10 atoms, 3×3×3 k-mesh) on 4 vCPUs, summing to 57 s.", "Our DFT code, r²SCAN+U single point, 19 runs: from 5 s (10 atoms, 75 k-points, light settings) to 24 s (20 atoms, 32 k-points, spin-polarised, light settings) on 4 vCPUs, summing to 3.9 min.", "Our DFT code, r²SCAN+U relaxation, 3 runs (10 atoms, spin-polarised): from 15 s (75 k-points, 2 steps) to 50 s (5×5×5 k-mesh, 9 steps) on 4 vCPUs, summing to 82 s.", "Our DFT code, r²SCAN+U relaxation, 3 runs (spin-polarised): from 10 s (10 atoms, 7×7×7 k-mesh, 2 steps) to 15 s (20 atoms, 150 k-points, 2 steps) on 16 vCPUs (AMD EPYC), summing to 39 s.", "Our DFT code, r²SCAN+U single point with band energies, 3 runs (20 atoms, 150 k-points, spin-polarised): from 11 s (bands at 9 k-points) to 28 s (bands at 15 k-points) on 16 vCPUs, summing to 63 s.", "Our DFT code, r²SCAN+U single point with band energies (20 atoms, 36 k-points, bands at 11 k-points, spin-polarised): 28 s on 4 vCPUs (Intel Xeon).", "Our DFT code, r²SCAN+U+SOC single point with band energies (20 atoms, 36 k-points, bands at 11 k-points): 18 s on 16 vCPUs (AMD EPYC).", "Together these used 60 vCPU-minutes."]}}